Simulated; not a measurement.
{"material": "PtSn on SiGe(110)", "family": "metallic compounds on silicon and germanium", "design": {"semiconductor": "SiGe", "face": "(110)", "contact": "PtSn"}, "name": "PtSn on SiGe(110)", "semiconductor": "SiGe", "semiconductor_face": "(110)", "contact": "PtSn", "contact_structure": "relaxed from COD 1539840", "contact_space_group": "P6_3/mmc", "spin": "none, so any magnetic order is left out", "terminating_element": null, "segregated_element": null, "method": "Periodic cells of alternating semiconductor and contact, each with two interfaces and its own orientation of the contact, which takes the strain. The learned potential PET-MAD chose each cell's endings and arrangement. Our DFT code then relaxed all but the semiconductor's middle in r²SCAN (PAW, 480 eV). A barrier joins r²SCAN's Fermi level to the bulk's HSE06 band edges through the electrostatic potential in that middle, with spin–orbit coupling in the valence edge. It and the interface energy are means of the cell's two interfaces. The interface energy is against the bulk semiconductor and the strained contact, whose strain energy is the learned potential's, at the chemical potentials given, which are in the middle of any range that is left free, and against the pure element for any added atoms. That with no reservoir has each cell at the potentials that favour it least, of those that the two crystals allow. A relaxation has settled once its forces are under 0.12 eV/Å and the next step promises under 0.03 eV, or once they are under 0.35 eV/Å and two steps have gained under 0.03 eV.", "check_against_measurements": {"summary": "This method failed its comparison with measurements on such contacts. Against published barriers of 12 compound contacts on Si and Ge, half of them sputtered nitrides and most with one reading, it was 0.30 eV off (root mean square). The difference between two contacts was 0.36 eV off, which is worse than the 0.26 eV of predicting none, and had the right sign in only 7 of 18 pairs that differ by 0.2 eV or more. Three of the nitrides, including the worst miss, had an amorphous layer at the interface, which the calculation lacks, but it fails without them too. SiGe and interface energies are unchecked. So these values are this method's, and aren't known to be a real contact's.", "properties": {}}, "notes": ["every interface is clean and at 0 K; the search lets the outer 3 to 4 Å of each crystal mix, which for a reactive metal can take up most or all of the contact, as that may be only 11 Å thick", "the search is short and can miss the lowest arrangement, and the barriers have no image lowering or band bending", "the k-mesh is shifted to leave out the zone's centre, so states at a band's very edge aren't sampled; a negative barrier means that the Fermi level lies in the band, and its size is rough", "VASP supplied the band edges' small steps from the k-mesh to the true extrema, and the spin–orbit shift", "SiGe is an ordered crystal, which stands for the alloy with equal parts"], "caution": "Some of these results are doubtful; see the notes after them.", "electron_barrier_eV": 0.82, "hole_barrier_eV": 0.21, "hse06_band_gap_eV": 1.03, "interface_energy_J_per_m2": 0.39, "interface_energy_with_no_reservoir_J_per_m2": 0.81, "values_are": "means over the cells", "cells_without_a_result": 0, "barrier_standard_error_eV": 0.1, "barrier_standard_error_is": "from the 0.14 eV by which such a contact's cells usually scatter", "chemical_potentials_against_the_elements_eV": {"Si": 0.01, "Ge": 0.01, "Pt": -0.67, "Sn": -0.67}, "cells": [{"contact_face": "(10-10)", "contact_strains_percent": [1.2, -5.2], "area_angstrom2": 43.5, "formula": "Ge25Pt16Si27Sn14", "electron_barrier_eV": 0.83, "hole_barrier_eV": 0.21, "interface_energy_J_per_m2": 0.32, "rough_electron_barriers_at_the_semiconductors_upper_and_lower_faces_from_the_field_in_its_middle_eV": [0.66, 0.99], "k_mesh": [4, 4, 1], "largest_force_eV_per_angstrom": 0.09, "relaxation_settled": true, "thickest_mixed_layer_angstrom": 0.0, "contact_atoms": 30, "contact_atoms_over_3.6_angstrom_from_the_semiconductors": 17, "structure_from_the_learned_potential": {"lattice_angstrom": [[3.921, 5.545, 0.0], [-3.921, 5.545, 0.0], [-1.963, 2.034, 39.227]], "species": ["Sn", "Sn", "Sn", "Sn", "Pt", "Pt", "Pt", "Pt", "Si", "Si", "Si", "Si", "Ge", "Ge", "Ge", "Ge", "Si", "Si", "Si", "Si", "Ge", "Ge", "Si", "Si", "Ge", "Ge", "Si", "Si", "Ge", "Ge", "Si", "Si", "Ge", "Ge", "Si", "Si", "Ge", "Ge", "Si", "Si", "Ge", "Ge", "Si", "Si", "Ge", "Ge", "Si", "Si", "Ge", "Ge", "Ge", "Si", "Si", "Ge", "Ge", "Si", "Ge", "Si", "Ge", "Si", "Sn", "Sn", "Pt", "Pt", "Pt", "Pt", "Sn", "Sn", "Sn", "Sn", "Pt", "Pt", "Pt", "Pt", "Sn", "Sn", "Sn", "Sn", "Pt", "Pt", "Pt", "Pt"], "cartesian_positions_angstrom": [[-1.954, 5.722, -16.732], [1.966, 5.724, -16.734], [0.006, 2.838, -15.61], [0.006, 8.383, -15.61], [-1.959, 4.33, -14.456], [1.962, 4.33, -14.457], [1.967, 7.041, -14.026], [-1.954, 7.041, -14.027], [0.006, 5.65, -13.542], [3.926, 5.65, -13.541], [1.968, 8.271, -11.965], [-1.953, 8.271, -11.966], [0.008, 4.137, -11.666], [0.008, 9.681, -11.666], [-1.954, 6.951, -9.885], [1.967, 6.951, -9.885], [0.005, 11.11, -9.772], [0.005, 5.566, -9.772], [-1.957, 8.312, -7.887], [1.963, 8.312, -7.887], [0.005, 9.706, -7.829], [0.005, 4.162, -7.829], [-3.919, 5.548, -5.875], [0.001, 5.548, -5.875], [-1.957, 6.939, -5.9], [1.963, 6.939, -5.9], [-1.96, 8.317, -3.921], [-1.96, 2.772, -3.921], [0.0, 9.703, -3.921], [0.0, 4.158, -3.921], [0.0, 0.0, -1.96], [0.0, 5.545, -1.96], [-1.96, 6.931, -1.96], [1.96, 6.931, -1.96], [-1.96, 8.317, 0.0], [-1.96, 2.772, 0.0], [0.0, 9.703, 0.0], [0.0, 4.158, 0.0], [-3.921, 5.545, 1.96], [0.0, 5.545, 1.96], [-1.96, 6.931, 1.96], [1.96, 6.931, 1.96], [1.96, 2.772, 3.921], [-1.96, 2.772, 3.921], [0.0, 9.703, 3.921], [0.0, 4.158, 3.921], [-3.922, 5.547, 5.905], [-0.005, 5.528, 5.892], [-1.952, 6.929, 5.882], [1.948, 6.921, 5.868], [-0.01, 4.097, 7.834], [1.928, 8.316, 7.813], [-1.942, 8.322, 7.837], [-0.003, 9.73, 7.905], [1.934, 6.881, 9.701], [-0.014, 5.475, 9.78], [-1.938, 6.927, 9.764], [-3.915, 5.58, 9.9], [1.19, 7.788, 11.849], [-1.252, 7.748, 11.919], [0.003, 4.847, 12.384], [0.003, 10.628, 12.503], [1.978, 3.591, 13.703], [-1.961, 3.606, 13.76], [-1.893, 6.368, 13.758], [1.896, 6.356, 13.79], [0.004, 2.192, 15.102], [0.008, 7.769, 15.187], [1.964, 4.974, 16.178], [-1.948, 4.976, 16.183], [0.009, 3.586, 17.497], [0.002, 9.14, 17.525], [0.004, 0.818, 17.516], [0.004, 6.358, 17.549], [-1.959, 7.748, 18.837], [1.974, 7.751, 18.834], [0.004, 4.957, 19.894], [0.004, 10.512, 19.894], [-1.957, 3.576, 21.21], [1.961, 3.576, 21.211], [1.962, 6.339, 21.218], [-1.96, 6.338, 21.219]]}, "structure_relaxed_in_r2scan": {"lattice_angstrom": [[3.921, 5.545, 0.0], [-3.921, 5.545, 0.0], [-1.961, 2.061, 39.245]], "species": ["Sn", "Sn", "Sn", "Sn", "Pt", "Pt", "Pt", "Pt", "Si", "Si", "Si", "Si", "Ge", "Ge", "Ge", "Ge", "Si", "Si", "Si", "Si", "Ge", "Ge", "Si", "Si", "Ge", "Ge", "Si", "Si", "Ge", "Ge", "Si", "Si", "Ge", "Ge", "Si", "Si", "Ge", "Ge", "Si", "Si", "Ge", "Ge", "Si", "Si", "Ge", "Ge", "Si", "Si", "Ge", "Ge", "Ge", "Si", "Si", "Ge", "Ge", "Si", "Ge", "Si", "Ge", "Si", "Sn", "Sn", "Pt", "Pt", "Pt", "Pt", "Sn", "Sn", "Sn", "Sn", "Pt", "Pt", "Pt", "Pt", "Sn", "Sn", "Sn", "Sn", "Pt", "Pt", "Pt", "Pt"], "cartesian_positions_angstrom": [[-1.956, 5.684, -16.746], [1.965, 5.683, -16.767], [0.001, 2.802, -15.6], [0.007, 8.346, -15.6], [-1.957, 4.325, -14.497], [1.963, 4.333, -14.52], [1.965, 7.033, -13.925], [-1.957, 7.029, -13.94], [0.008, 5.624, -13.542], [3.92, 5.622, -13.542], [1.962, 8.289, -11.913], [-1.958, 8.29, -11.926], [-0.001, 4.144, -11.646], [0.005, 9.688, -11.646], [-1.959, 6.957, -9.86], [1.962, 6.953, -9.857], [0.002, 11.12, -9.743], [0.001, 5.576, -9.742], [-1.959, 8.33, -7.878], [1.962, 8.329, -7.877], [0.002, 9.717, -7.815], [0.001, 4.172, -7.815], [-3.919, 5.553, -5.866], [0.001, 5.552, -5.866], [-1.959, 6.946, -5.9], [1.961, 6.946, -5.9], [-1.96, 8.317, -3.921], [-1.96, 2.772, -3.921], [0.0, 9.703, -3.921], [0.0, 4.158, -3.921], [0.0, 0.0, -1.96], [0.0, 5.545, -1.96], [-1.96, 6.931, -1.96], [1.96, 6.931, -1.96], [-1.96, 8.317, 0.0], [-1.96, 2.772, 0.0], [0.0, 9.703, 0.0], [0.0, 4.158, 0.0], [-3.921, 5.545, 1.96], [0.0, 5.545, 1.96], [-1.96, 6.931, 1.96], [1.96, 6.931, 1.96], [1.96, 2.772, 3.921], [-1.96, 2.772, 3.921], [0.0, 9.703, 3.921], [0.0, 4.158, 3.921], [-3.921, 5.548, 5.904], [-0.004, 5.528, 5.886], [-1.952, 6.933, 5.876], [1.947, 6.925, 5.863], [-0.008, 4.108, 7.821], [1.933, 8.324, 7.79], [-1.942, 8.33, 7.815], [-0.002, 9.736, 7.897], [1.941, 6.912, 9.69], [-0.012, 5.492, 9.76], [-1.94, 6.957, 9.752], [-3.911, 5.6, 9.888], [1.191, 7.768, 11.835], [-1.24, 7.735, 11.896], [-0.002, 4.831, 12.344], [-0.001, 10.646, 12.488], [1.975, 3.595, 13.672], [-1.963, 3.611, 13.735], [-1.879, 6.361, 13.749], [1.884, 6.35, 13.788], [0.004, 2.178, 15.086], [0.004, 7.784, 15.179], [1.962, 4.951, 16.159], [-1.952, 4.955, 16.166], [0.008, 3.562, 17.484], [0.002, 9.128, 17.516], [0.004, 0.808, 17.512], [0.004, 6.338, 17.54], [-1.959, 7.746, 18.832], [1.969, 7.749, 18.829], [0.004, 4.946, 19.896], [0.004, 10.478, 19.895], [-1.95, 3.571, 21.243], [1.958, 3.572, 21.244], [1.972, 6.328, 21.194], [-1.964, 6.328, 21.194]]}}, {"contact_face": "(10-10)", "contact_strains_percent": [1.2, -5.2], "area_angstrom2": 65.2, "formula": "Ge42Pt25Si42Sn18", "electron_barrier_eV": 0.82, "hole_barrier_eV": 0.22, "interface_energy_J_per_m2": 0.46, "k_mesh": [4, 4, 1], "largest_force_eV_per_angstrom": 0.058, "relaxation_settled": true, "thickest_mixed_layer_angstrom": 0.9, "contact_atoms": 43, "contact_atoms_over_3.6_angstrom_from_the_semiconductors": 27, "structure_from_the_learned_potential": {"lattice_angstrom": [[3.921, 5.545, 0.0], [-7.841, 5.545, 0.0], [-1.333, -1.58, 40.266]], "species": ["Sn", "Sn", "Sn", "Sn", "Sn", "Sn", "Pt", "Pt", "Pt", "Pt", "Pt", "Pt", "Si", "Ge", "Si", "Ge", "Si", "Ge", "Ge", "Si", "Ge", "Si", "Ge", "Si", "Si", "Ge", "Si", "Si", "Ge", "Ge", "Si", "Si", "Si", "Ge", "Ge", "Ge", "Si", "Si", "Si", "Ge", "Ge", "Ge", "Si", "Si", "Si", "Ge", "Ge", "Ge", "Si", "Si", "Si", "Ge", "Ge", "Ge", "Si", "Si", "Si", "Ge", "Ge", "Ge", "Si", "Si", "Si", "Ge", "Ge", "Ge", "Si", "Si", "Si", "Ge", "Ge", "Ge", "Ge", "Ge", "Si", "Si", "Ge", "Si", "Si", "Ge", "Si", "Ge", "Si", "Ge", "Ge", "Ge", "Si", "Si", "Ge", "Si", "Si", "Ge", "Si", "Pt", "Si", "Ge", "Ge", "Pt", "Pt", "Pt", "Pt", "Pt", "Pt", "Sn", "Sn", "Sn", "Sn", "Sn", "Sn", "Pt", "Pt", "Pt", "Pt", "Pt", "Pt", "Sn", "Sn", "Sn", "Sn", "Sn", "Sn", "Pt", "Pt", "Pt", "Pt", "Pt", "Pt"], "cartesian_positions_angstrom": [[-0.371, 1.589, -15.951], [-1.621, 5.368, -15.926], [-2.958, 9.007, -15.885], [-4.947, 6.222, -14.95], [-3.552, 2.62, -14.83], [1.582, 4.343, -14.808], [0.993, 1.862, -13.594], [-3.004, 5.146, -13.586], [2.272, 6.665, -13.522], [-0.371, 5.897, -13.507], [-1.654, 9.436, -13.406], [-4.219, 8.454, -13.354], [-2.206, 7.22, -12.496], [-3.699, 10.777, -12.414], [-1.923, 2.682, -11.77], [-0.021, 4.231, -11.702], [-5.87, 8.363, -11.665], [-3.922, 4.047, -11.572], [-1.983, 6.914, -9.99], [-3.892, 11.116, -9.946], [1.99, 6.922, -9.76], [-0.006, 5.582, -9.742], [-5.86, 6.949, -9.729], [-3.929, 5.535, -9.712], [-1.973, 8.293, -7.971], [-3.899, 9.718, -7.946], [-1.946, 2.766, -7.814], [-5.87, 8.348, -7.81], [-0.003, 4.173, -7.803], [-3.925, 4.125, -7.799], [-3.924, 5.541, -5.871], [-7.824, 5.528, -5.923], [-0.009, 5.564, -5.863], [-1.973, 6.95, -5.932], [-5.873, 6.936, -5.872], [1.975, 6.918, -5.869], [-1.96, 8.317, -3.921], [-5.881, 8.317, -3.921], [-1.96, 2.772, -3.921], [-3.921, 4.158, -3.921], [-3.921, 9.703, -3.921], [0.0, 4.158, -3.921], [-3.921, 5.545, -1.96], [0.0, 0.0, -1.96], [0.0, 5.545, -1.96], [-1.96, 6.931, -1.96], [-5.881, 6.931, -1.96], [1.96, 6.931, -1.96], [-1.96, 8.317, 0.0], [-5.881, 8.317, 0.0], [-1.96, 2.772, 0.0], [-3.921, 4.158, 0.0], [-3.921, 9.703, 0.0], [0.0, 4.158, 0.0], [-3.921, 5.545, 1.96], [-7.841, 5.545, 1.96], [0.0, 5.545, 1.96], [-1.96, 6.931, 1.96], [-5.881, 6.931, 1.96], [1.96, 6.931, 1.96], [-1.96, 8.317, 3.921], [1.96, 2.772, 3.921], [-1.96, 2.772, 3.921], [-3.921, 4.158, 3.921], [-3.921, 9.703, 3.921], [0.0, 4.158, 3.921], [-3.922, 5.559, 5.872], [-7.838, 5.54, 5.87], [-0.011, 5.529, 5.911], [-1.953, 6.941, 5.916], [-5.888, 6.938, 5.882], [1.955, 6.915, 5.866], [-3.912, 9.682, 7.813], [-3.915, 4.174, 7.826], [-1.984, 2.759, 7.814], [1.949, 2.781, 7.846], [-0.026, 4.153, 7.903], [-1.942, 8.305, 7.92], [-3.937, 11.121, 9.71], [1.914, 6.887, 9.738], [-3.896, 5.579, 9.77], [-5.89, 6.906, 9.771], [-0.036, 5.495, 9.933], [-1.94, 6.962, 9.963], [-3.936, 9.675, 11.569], [-3.882, 4.151, 11.669], [-1.96, 2.723, 11.662], [-5.844, 8.227, 11.767], [-0.01, 4.088, 11.923], [-1.951, 8.393, 11.973], [-3.836, 5.613, 13.556], [1.861, 6.852, 13.589], [2.949, 4.659, 13.689], [-5.147, 7.497, 13.847], [-0.436, 4.629, 14.356], [-1.686, 8.22, 14.473], [-7.159, 6.419, 14.664], [-2.286, 5.814, 15.313], [0.257, 6.785, 15.456], [1.456, 3.757, 15.486], [-1.005, 2.493, 15.578], [-4.967, 5.053, 15.599], [-3.595, 9.566, 15.626], [-3.066, 3.64, 16.917], [-4.294, 7.347, 16.92], [2.32, 5.712, 17.026], [-1.048, 6.47, 17.925], [0.314, 2.89, 17.976], [-6.273, 4.632, 18.041], [-5.609, 6.987, 19.276], [0.92, 5.167, 19.36], [-4.292, 3.231, 19.31], [-2.977, 7.848, 19.31], [-0.369, 0.542, 19.361], [-1.689, 4.202, 19.315], [-3.661, 5.567, 20.623], [-4.948, 9.278, 20.616], [-2.322, 1.916, 20.677], [-1.666, 8.36, 21.684], [-6.911, 6.513, 21.699], [-0.375, 4.664, 21.722], [1.59, 3.244, 23.021], [0.28, 6.991, 23.039], [-4.946, 5.138, 22.99], [-3.644, 9.718, 22.972], [-1.022, 2.356, 23.058], [-2.332, 6.076, 23.008]]}, "structure_relaxed_in_r2scan": {"lattice_angstrom": [[3.921, 5.545, 0.0], [-7.841, 5.545, 0.0], [-1.333, -1.568, 40.253]], "species": ["Sn", "Sn", "Sn", "Sn", "Sn", "Sn", "Pt", "Pt", "Pt", "Pt", "Pt", "Pt", "Si", "Ge", "Si", "Ge", "Si", "Ge", "Ge", "Si", "Ge", "Si", "Ge", "Si", "Si", "Ge", "Si", "Si", "Ge", "Ge", "Si", "Si", "Si", "Ge", "Ge", "Ge", "Si", "Si", "Si", "Ge", "Ge", "Ge", "Si", "Si", "Si", "Ge", "Ge", "Ge", "Si", "Si", "Si", "Ge", "Ge", "Ge", "Si", "Si", "Si", "Ge", "Ge", "Ge", "Si", "Si", "Si", "Ge", "Ge", "Ge", "Si", "Si", "Si", "Ge", "Ge", "Ge", "Ge", "Ge", "Si", "Si", "Ge", "Si", "Si", "Ge", "Si", "Ge", "Si", "Ge", "Ge", "Ge", "Si", "Si", "Ge", "Si", "Si", "Ge", "Si", "Pt", "Si", "Ge", "Ge", "Pt", "Pt", "Pt", "Pt", "Pt", "Pt", "Sn", "Sn", "Sn", "Sn", "Sn", "Sn", "Pt", "Pt", "Pt", "Pt", "Pt", "Pt", "Sn", "Sn", "Sn", "Sn", "Sn", "Sn", "Pt", "Pt", "Pt", "Pt", "Pt", "Pt"], "cartesian_positions_angstrom": [[-0.404, 1.586, -15.93], [-1.587, 5.37, -15.893], [-2.972, 9.006, -15.823], [-4.964, 6.217, -14.939], [-3.518, 2.668, -14.806], [1.53, 4.304, -14.785], [0.977, 1.824, -13.597], [-2.998, 5.219, -13.592], [2.267, 6.623, -13.501], [-0.376, 5.964, -13.457], [-1.64, 9.43, -13.371], [-4.236, 8.472, -13.334], [-2.206, 7.256, -12.434], [-3.701, 10.762, -12.357], [-1.92, 2.658, -11.754], [-0.037, 4.217, -11.692], [-5.892, 8.336, -11.67], [-3.882, 4.081, -11.592], [-1.996, 6.924, -9.964], [-3.886, 11.118, -9.903], [1.98, 6.909, -9.745], [-0.023, 5.578, -9.736], [-5.854, 6.964, -9.716], [-3.942, 5.524, -9.7], [-1.979, 8.289, -7.936], [-3.894, 9.72, -7.916], [-1.953, 2.764, -7.81], [-5.869, 8.359, -7.797], [-0.005, 4.171, -7.806], [-3.932, 4.116, -7.789], [-3.927, 5.537, -5.867], [-7.827, 5.539, -5.911], [-0.007, 5.556, -5.862], [-1.973, 6.938, -5.918], [-5.874, 6.94, -5.87], [1.969, 6.921, -5.866], [-1.96, 8.317, -3.921], [-5.881, 8.317, -3.921], [-1.96, 2.772, -3.921], [-3.921, 4.158, -3.921], [-3.921, 9.703, -3.921], [0.0, 4.158, -3.921], [-3.921, 5.545, -1.96], [0.0, 0.0, -1.96], [0.0, 5.545, -1.96], [-1.96, 6.931, -1.96], [-5.881, 6.931, -1.96], [1.96, 6.931, -1.96], [-1.96, 8.317, 0.0], [-5.881, 8.317, 0.0], [-1.96, 2.772, 0.0], [-3.921, 4.158, 0.0], [-3.921, 9.703, 0.0], [0.0, 4.158, 0.0], [-3.921, 5.545, 1.96], [-7.841, 5.545, 1.96], [0.0, 5.545, 1.96], [-1.96, 6.931, 1.96], [-5.881, 6.931, 1.96], [1.96, 6.931, 1.96], [-1.96, 8.317, 3.921], [1.96, 2.772, 3.921], [-1.96, 2.772, 3.921], [-3.921, 4.158, 3.921], [-3.921, 9.703, 3.921], [0.0, 4.158, 3.921], [-3.92, 5.556, 5.869], [-7.837, 5.535, 5.869], [-0.007, 5.531, 5.902], [-1.952, 6.943, 5.913], [-5.887, 6.935, 5.879], [1.959, 6.915, 5.862], [-3.917, 9.681, 7.813], [-3.905, 4.172, 7.817], [-1.973, 2.757, 7.806], [1.952, 2.77, 7.843], [-0.016, 4.15, 7.881], [-1.939, 8.318, 7.909], [-3.936, 11.105, 9.712], [1.924, 6.891, 9.731], [-3.891, 5.576, 9.751], [-5.893, 6.887, 9.76], [-0.022, 5.499, 9.888], [-1.932, 6.958, 9.935], [-3.936, 9.653, 11.576], [-3.883, 4.18, 11.669], [-1.959, 2.745, 11.646], [-5.828, 8.205, 11.733], [0.018, 4.091, 11.876], [-1.932, 8.389, 11.942], [-3.886, 5.64, 13.553], [1.897, 6.895, 13.587], [2.972, 4.715, 13.676], [-5.235, 7.501, 13.874], [-0.427, 4.664, 14.267], [-1.679, 8.168, 14.429], [-7.168, 6.387, 14.785], [-2.293, 5.76, 15.266], [0.257, 6.769, 15.421], [1.465, 3.863, 15.451], [-0.969, 2.572, 15.544], [-4.986, 5.072, 15.625], [-3.575, 9.465, 15.552], [-3.072, 3.632, 16.895], [-4.293, 7.333, 16.923], [2.309, 5.785, 17.027], [-1.053, 6.465, 17.869], [0.344, 2.919, 17.948], [-6.309, 4.622, 18.008], [-5.613, 6.991, 19.288], [0.916, 5.187, 19.38], [-4.295, 3.247, 19.285], [-2.971, 7.835, 19.308], [-0.363, 0.534, 19.344], [-1.691, 4.21, 19.291], [-3.663, 5.563, 20.629], [-4.951, 9.276, 20.62], [-2.315, 1.931, 20.671], [-1.668, 8.37, 21.668], [-6.923, 6.518, 21.697], [-0.39, 4.678, 21.721], [1.584, 3.235, 23.027], [0.27, 7.006, 23.024], [-4.937, 5.132, 22.996], [-3.656, 9.727, 22.978], [-1.033, 2.373, 23.047], [-2.342, 6.112, 23.027]]}}], "notes_on_the_results": {"notes": ["at hole barriers under 0.13 eV the Fermi level is inside r²SCAN's own valence band, whose holes may hold the barrier up", "the search could add or remove atoms at the chemical potentials given, as if from a reservoir, and the interface energy includes what that gained; had the two crystals been their only source, with pure elements left over, the same cells would give 0.81 J/m², or less if those elements reacted in turn"]}, "run_times": ["structure search with the learned potential PET-MAD, 2 runs (82 to 127 atoms): 521 to 645 s each on 16 vCPUs (AMD EPYC).", "r²SCAN relaxation in our DFT code, 2 runs (82 to 127 atoms): 81 to 212 s each on 16 vCPUs (AMD EPYC).", "r²SCAN single point in our DFT code (82 atoms): 152 s on 16 vCPUs (AMD EPYC).", "r²SCAN single point in our DFT code (127 atoms): 170 s on 16 vCPUs (AMD EPYC)."]}